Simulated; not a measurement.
{"formula": "Sc2Hf2Sn2N", "space_group": "I4/mmm", "property": "plasma frequency and Fermi velocity", "method": {"name": "r²SCAN", "program": "The DFT code and BoltzTraP2 26.3.1", "known_error": "In our tests on 28 metals, its plasma frequencies missed the measured ones by 13% in the median and were mostly too high, most of all in the magnets Fe and FeSn, at 1.7 and 2.6 times the measured."}, "notes": ["BoltzTraP2 interpolated the bands from 335 irreducible k-points. The sums over the Fermi surface are at 300 K, without spin–orbit coupling. The plasma frequency is Drude's, unscreened. All electrons are taken to have one mean free path λ, which isn't calculated. Correlations that make electrons heavier are left out."], "structure": {"cell": {"a": 4.353, "c": 15.077}, "sites": [["Sc", "4e", 0, 0, 0.1557], ["Hf", "4c", 0, 0.5, 0], ["Sn", "4e", 0, 0, 0.3549], ["N", "2a", 0, 0, 0]], "relaxed_in": "r²SCAN", "starting_structure": "a calculated one from the Alexandria database"}, "values": {"plasma_frequency_eV": 2.83, "rms_fermi_velocity_1e5_m_per_s": 3.07, "resistivity_times_mean_free_path_1e-16_ohm_m2": 20.5, "lowest_plasma_frequency_eV": 2.68, "highest_plasma_frequency_eV": 2.9, "resistivity_times_mean_free_path_along_best_axis_1e-16_ohm_m2": 19.4, "resistivity_times_mean_free_path_along_worst_axis_1e-16_ohm_m2": 23.1}, "ground_state": {"method": "r²SCAN", "program": "dft", "energy_above_hull_meV_per_atom": 66, "magnetic_order": "none"}, "notes_on_the_results": {"notes": ["The plasma frequency is 2.90 eV in the ab plane and 2.68 along c, with a root mean square of 2.83. On their own k-mesh, these sums have 0.66 states per eV and atom at the Fermi level.", "The resistivity times λ is 19.4 × 10⁻¹⁶ Ω m² in the ab plane and 23.1 along c, with a harmonic mean of 20.5."]}, "run_times": {"this_property": ["r²SCAN single point with band energies, 2 runs (7 atoms, 400 k-points): 15 s (bands at 60 k-points) and 28 s (bands at 161 k-points) on 4 vCPUs (AMD EPYC).", "r²SCAN single point with band energies, 3 runs (7 atoms, 400 k-points): from 11 s (bands at 335 k-points) to 14 s (bands at 320 k-points) on 16 vCPUs (AMD EPYC), summing to 37 s.", "BoltzTraP2, band interpolation and Boltzmann transport, 3 runs (7 atoms, 5 bands): from 3 s (60 irreducible k-points) to 3 s (335 irreducible k-points) on 4 vCPUs (AMD EPYC), summing to 9 s.", "Together these used 13 vCPU-minutes."]}}